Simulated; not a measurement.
{"formula": "ScPt3Si2", "space_group": "C2/m", "property": "plasma frequency and Fermi velocity", "method": {"name": "r²SCAN", "program": "The DFT code and BoltzTraP2 26.3.1", "known_error": "In our tests on 28 metals, its plasma frequencies missed the measured ones by 13% in the median and were mostly too high, most of all in the magnets Fe and FeSn, at 1.7 and 2.6 times the measured."}, "notes": ["BoltzTraP2 interpolated the bands from 13437 irreducible k-points. The sums over the Fermi surface are at 300 K, without spin–orbit coupling. The plasma frequency is Drude's, unscreened. All electrons are taken to have one mean free path λ, which isn't calculated. Correlations that make electrons heavier are left out."], "values": {"plasma_frequency_eV": 2.73, "rms_fermi_velocity_1e5_m_per_s": 3.35, "resistivity_times_mean_free_path_1e-16_ohm_m2": 24.0, "lowest_plasma_frequency_eV": 1.9, "highest_plasma_frequency_eV": 3.22, "resistivity_times_mean_free_path_along_best_axis_1e-16_ohm_m2": 17.9, "resistivity_times_mean_free_path_along_worst_axis_1e-16_ohm_m2": 43.3}, "structure": {"cell": {"a": 16.068, "b": 3.864, "c": 9.732, "beta": 107.45}, "sites": [["Sc", "2a", 0, 0, 0], ["Sc", "4i", 0.151, 0, 0.6867], ["Pt", "2d", 0, 0.5, 0.5], ["Pt", "4i", 0.0355, 0, 0.322], ["Pt", "4i", 0.225, 0, 0.3841], ["Pt", "4i", 0.3226, 0, 0.0474], ["Pt", "4i", 0.3888, 0, 0.816], ["Si", "4i", 0.1978, 0, 0.1306], ["Si", "4i", 0.3621, 0, 0.5513], ["Si", "4i", 0.4568, 0, 0.2198]], "relaxed_in": "r²SCAN", "starting_structure": "a calculated one from the Alexandria database"}, "ground_state": {"method": "r²SCAN", "program": "dft", "energy_above_hull_meV_per_atom": 52, "magnetic_order": "none"}, "notes_on_the_results": {"notes": ["The plasma frequency is 3.22 eV along b, 2.89 at 11° from the normal to the bc plane and 1.90 at 11° from c, with a root mean square of 2.73. On their own k-mesh, these sums have 0.41 states per eV and atom at the Fermi level.", "The resistivity times λ is 17.9 × 10⁻¹⁶ Ω m² along b, 21.7 at 11° from the normal to the bc plane and 43.3 at 11° from c, with a harmonic mean of 24.0."]}, "run_times": {"this_property": ["r²SCAN single point with band energies, 30 runs (18 atoms, 180 k-points): from 15 s (bands at 82 k-points) to 2.6 min (bands at 896 k-points) on 16 vCPUs, summing to 29 min.", "BoltzTraP2, band interpolation and Boltzmann transport, 4 runs (18 atoms, 7 bands): from 3 s (82 irreducible k-points) to 15 s (1,667 irreducible k-points) on 4 vCPUs (AMD EPYC), summing to 25 s.", "BoltzTraP2, band interpolation and Boltzmann transport, 2 runs (18 atoms, 7 bands): 49 s (4,591 irreducible k-points) and 9.2 min (13,437 irreducible k-points) on 32 vCPUs (Intel Xeon).", "Together these used 13 vCPU-hours."]}}